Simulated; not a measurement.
{"step": "CH3N(CH2)CHCH(CH3)O* → CH3CH(O)CHN(CH2)CH2* + H*", "face": "NiSi₂(111)", "about": "Part of a network of reactions for the thermal atomic layer deposition of NiSi2 on itself. The slab was cut from the crystal at rev-vdW-DF2's lattice (a = 5.437 Å), and is 10.9 Å thick, with its lowest 50% of atoms held and Si outermost. In rev-vdW-DF2 it had the lowest surface energy of 18 endings of 9 low-index faces that aren't polar, each in its smallest cell, at chemical potentials midway between those of the film's equilibria with its two neighbouring solids. In rev-vdW-DF2's tests of this slab with Cl, CO and an adatom, a finer k-mesh than the energies' moved an energy of adsorption by up to 0.02 eV (2.5%), a wider cell (where the site was the same) by 0.009 eV (1.1%), and more held layers by 0.01 eV (1.2%), where the percentages are of those energies' mean size.", "method": "Plane-wave PAW DFT in our DFT code. rev-vdW-DF2 made the structures and vibrations, from starts that learned potentials proposed, and r²SCAN+rVV10, optB88-vdW and RPBE are single points on those structures. optB88-vdW is close kin to rev-vdW-DF2, so their agreement shows little, and RPBE has no dispersion, so it binds large fragments too weakly. A star marks what is adsorbed. Each fragment is alone in its cell on a clean face, where a film that grows is crowded and rough. Energies are electronic, with no zero-point energy unless they say so. The slab is Ni36Si72, with its lowest 54 atoms held, in a cell of 1.15 nm² by 27.5 Å, with a dipole correction. Its k-mesh is 2×2 shifted for structures and 3×3 shifted for energies, which are extrapolated from a Gaussian smearing of 0.2 eV. Each energy had a search for lower electronic states. rev-vdW-DF2's also tested for a magnet, and the other methods have spin only where it found one. Wavenumbers are with the slab held still, so by the reduced mass the stretch of a bond to one of its atoms is too low, by up to about half where that atom is much the lighter. Reactants and products are each at their lowest found, and apart, from runs that aren't among those timed here. Atoms count as bonded within 1.22 times the sum of their covalent radii plus 0.1 Å, and hollows of different stacking aren't told apart.", "search": "The learned potential PET-MAD began 18 scans and 40 guesses with the bonds half made, and refined the lowest, which it also tried at 24 other places. Another learned potential climbed from 32 copies of the lowest tops. DFT tried 2 of the lowest paths, and a lower one may exist. Moves between sites and conformers are taken to be faster than the step. One calculator jumped between all these structures, which is the likely cause of any warning on its trajectory's energy.", "known_errors": ["Against 15 barriers of small molecules on Ru, Rh, Ir and NiAl, derived from measurements (three are those of functionals that match molecular beams, one of them RPBE), the mean absolute error was 0.41 eV (46% of the mean size) in rev-vdW-DF2, 0.50 (55%) in r²SCAN+rVV10, 0.35 (39%) in optB88-vdW and 0.16 (18%) in RPBE. On average rev-vdW-DF2 put the 7 from the gas 0.56 eV (77%) too low, the 5 splittings on the surface 0.29 eV (31%) too low and the 3 recombinations 0.28 eV (22%) too high. In rev-vdW-DF2, 29 differences between them of over 0.2 eV (0.87 on average) were 58% off, and 86% had the right sign. So rev-vdW-DF2 missed our pass mark (0.2 eV and 25%, with differences under 50% off and 85% right in sign). RPBE met it. Trends between faces are barely tested. No measured case had a halogen, a precursor or a large ligand, or was on Mo or a silicide.", "A random 162 steps were searched again on PET-MAD alone, about three times as hard and from another seed. In rev-vdW-DF2 its top was over 0.1 eV lower (about 14% of a typical barrier) in 24, and that much higher in 11. Only 10 of the lower ones were converged saddles that lead to the products, and those were at most 0.5 eV lower.", "As a test of the program alone, VASP made r²SCAN+rVV10 single points on the same structures for 1099 steps of smaller fragments without spin. Its barriers differed from our DFT code's by a mean 0.004 eV (0.6% of their mean size), and by at most 0.03."], "outcome": "The top is a saddle that was converged on DFT's forces, with a negative curvature along its mode. DFT relaxations from its two sides gave the structures before and after it. Those could stop at 0.05 eV/Å, so either may be a shelf and no true minimum.", "top_above_the_reactants_eV": {"rev-vdW-DF2": 0.86, "r²SCAN+rVV10": 0.83, "optB88-vdW": 0.85, "RPBE": 0.94, "range": "0.11 eV, 13% of their mean size (0.03 eV without RPBE)"}, "reaction_energy_eV": {"rev-vdW-DF2": -0.01, "r²SCAN+rVV10": -0.05, "optB88-vdW": -0.05, "RPBE": 0.04, "range": "0.09 eV, of values near zero (0.04 eV without RPBE)", "signs": "differ, but only by RPBE's"}, "rates": {"about": "By transition-state theory, at kT/h over the highest in free energy of the top and the two sides, with no tunnelling, diffusion or count of equivalent paths. Where two fragments meet, a constant is per site, and is to be multiplied by both coverages. The adsorbate's atoms vibrate harmonically on a rigid slab, with imaginary modes and those under 50 cm⁻¹ raised to that, which understates the entropy of what is loosely bound.", "°C": [200, 300, 400], "forward": {"rev-vdW-DF2_zero_point_change_to_the_top_eV": -0.14, "rev-vdW-DF2_prefactor_over_the_top_at_300_°C_per_s": "1.0e+12", "log10_rate_constant_per_s": {"rev-vdW-DF2": [4.3, 5.7, 6.7], "r²SCAN+rVV10": [4.6, 5.9, 6.9], "optB88-vdW": [4.4, 5.7, 6.7], "RPBE": [3.5, 5.0, 6.1], "range": [1.1, 0.9, 0.8], "range_without_RPBE": [0.3, 0.2, 0.2]}}, "backward": {"rev-vdW-DF2_zero_point_change_to_the_top_eV": -0.04, "rev-vdW-DF2_prefactor_over_the_top_at_300_°C_per_s": "1.0e+13", "log10_rate_constant_per_s": {"rev-vdW-DF2": [4.1, 5.7, 6.8], "r²SCAN+rVV10": [3.9, 5.6, 6.7], "optB88-vdW": [3.8, 5.4, 6.6], "RPBE": [3.8, 5.5, 6.6], "range": [0.3, 0.3, 0.2], "range_without_RPBE": [0.3, 0.3, 0.2]}}}, "in_rev-vdW-DF2": {"apart": {"CH3N(CH2)CHCH(CH3)O*": "C to 1 Si (×2); O to 1 Si", "CH3CH(O)CHN(CH2)CH2*": "C to 1 Si (×3); O to 1 Si", "H*": "H to 1 Si"}, "along_the_path": {"before": {"eV_against_the_top_on_the_structures_mesh": -0.85, "parting_C5–H6_Å": 1.11, "bonded": "C to 1 Si (×2); O to 1 Si"}, "top": {"eV_against_the_top_on_the_structures_mesh": 0.0, "parting_C5–H6_Å": 1.86, "bonded": "C to 1 Si (×2); H to 1 Si; O to 1 Si"}, "after": {"eV_against_the_top_on_the_structures_mesh": -0.05, "parting_C5–H6_Å": 2.43, "bonded": "C to 1 Si (×2); H to 1 Si; O to 1 Si"}}, "at_the_top": {"bonds_to_the_slab_Å": {"C1–Si(s)": [1.97], "H6–Si(s)": [1.57], "C9–Si(s)": [2.01], "O17–Si(s)": [1.69]}, "own_bonds_Å": {"C1–N4": 1.47, "N4–C5": 1.32, "N4–C9": 1.48, "C9–C11": 1.56, "C11–C13": 1.53, "C11–O17": 1.43}, "bader_charge_e": -2.02, "bader_charges_e": {"C1": -0.26, "N4": -1.09, "C5": 0.53, "C9": -0.22, "C11": 0.51, "C13": 0.03, "O17": -1.33}, "work_function_eV": {"clean": 4.74, "with_it": 3.55}, "largest_move_of_a_slab_atom_Å": 0.31, "wavenumbers_cm-1": "392i 91 138 153 159 215 243 263 284 322 357 401 463 497 577 591 635 673 728 749 791 841 860 922 940 985 1049 1095 1106 1145 1167 1236 1297 1305 1324 1356 1390 1403 1431 1444 1480 1624 2845 2940 2948 2966 3014 3029 3033 3065 3183", "structure_Å": "C1 0.00 0.00 1.85; H2 -0.87 -0.36 2.42; H3 0.89 -0.59 2.11; N4 0.23 1.40 2.21; C5 -0.75 2.10 2.77; H6 -1.97 2.79 1.54; H7 -0.55 3.12 3.09; H8 -1.61 1.56 3.15; C9 1.50 2.07 1.85; H10 1.54 2.98 2.47; C11 2.78 1.27 2.24; H12 3.62 1.93 1.95; C13 2.85 1.03 3.75; H14 2.02 0.38 4.08; H15 3.79 0.54 4.00; H16 2.79 1.98 4.30; O17 2.96 -0.01 1.62; Si(s) -0.35 -0.33 -0.06; Si(s) -2.28 2.94 0.02; Si(s) 1.53 2.81 -0.01; Si(s) 3.40 -0.32 0.01"}}, "run_times": ["a search for a fragment's poses with the learned potential PET-MAD (125 atoms): 1,330 s on 16 vCPUs (Intel Xeon).", "a search for a step's saddles with the learned potential PET-MAD (125 atoms): 1,740 s on 16 vCPUs (AMD EPYC).", "rev-vdW-DF2 search for a saddle and its ends in our DFT code, with the learned potential PET-MAD choosing the steps (125 atoms): 853 s on 16 vCPUs (AMD EPYC).", "rev-vdW-DF2 relaxation of a slab in our DFT code (108 atoms): 33 s on 16 vCPUs (AMD EPYC).", "rev-vdW-DF2 single point on a slab in our DFT code, with a search for lower electronic states, 3 runs (108 to 125 atoms): 26 to 1,360 s each on 16 vCPUs (AMD EPYC, Intel Xeon).", "r²SCAN+rVV10 single point on a slab in our DFT code, with a search for lower electronic states, 2 runs (108 to 125 atoms): 128 to 169 s each on 16 vCPUs (AMD EPYC).", "optB88-vdW single point on a slab in our DFT code, with a search for lower electronic states, 2 runs (108 to 125 atoms): 47 to 67 s each on 16 vCPUs (AMD EPYC).", "RPBE single point on a slab in our DFT code, with a search for lower electronic states, 2 runs (108 to 125 atoms): 45 to 97 s each on 16 vCPUs (AMD EPYC, Intel Xeon).", "searches for saddles and their ends with a learned potential, and not DFT (125 atoms): 10 s on one shared H100.", "rev-vdW-DF2 force constants of an adsorbate by finite differences in our DFT code, 3 runs (125 atoms): 490 to 2,199 s each on 16 vCPUs (AMD EPYC, Intel Xeon)."]}